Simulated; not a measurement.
{"formula": "In3Cr2Cl7", "space_group": "C2/m", "property": "relaxed structure and formation energy", "method": {"name": "r²SCAN+U+rVV10 (U = 1 eV on Cr)", "program": "dft", "known_error": "On oxides and halides with a U in our tests, it missed measured formation enthalpies by 0.03 eV per atom and volumes by 2% on average. Its competing phases and elements may have used any of our builds. Put on one zero, their energies agreed within 0.13 meV per atom in nine of ten, but about one magnetic run in fifty ended in another state."}, "notes": ["A learned potential took the relaxation's first steps, and DFT finished it. No distortion of lower symmetry was looked for, except any that an order of spins or orbitals brings, so the crystal may be unstable against one.", "The hull is built from a list of measured and predicted phases of these elements, in the same method. Most of those were relaxed by a learned potential and then loosely by DFT, which in a few left the potential's cell as it was.", "The energies of the metals with a U, and of O₂, F₂ and Cl₂, each have a shift that is fitted to measured formation enthalpies.", "The states at the Fermi level are averaged over about 0.1 eV.", "A label such as In1 counts that element's sites, in the structure's order.", "The formation energy is relative to fcc In, Cr's fitted energy and Cl₂'s fitted energy.", "Our list of phases has no other structure of this formula, so none was compared.", "r²SCAN+U+rVV10 can choose the wrong magnetic order, or give one to a crystal that really has none.", "With a U, an order of the d orbitals can distort a crystal far more than it really does."], "caution": "Some of these results are doubtful; see the notes after them.", "structure": {"cell": {"a": 24.377, "b": 4.963, "c": 9.931, "beta": 90.9}, "sites": [["In", "4i", 0.303, 0, 0.1867], ["In", "4i", 0.3063, 0, 0.6901], ["In", "4i", 0.499, 0, 0.2422], ["Cr", "4i", 0.1, 0, 0.5043], ["Cr", "4i", 0.1008, 0, 0.003], ["Cl", "2a", 0, 0, 0], ["Cl", "2c", 0, 0, 0.5], ["Cl", "4i", 0.0982, 0, 0.7604], ["Cl", "4i", 0.1001, 0, 0.2442], ["Cl", "4i", 0.1981, 0, 0.4969], ["Cl", "4i", 0.201, 0, 0.9941], ["Cl", "4i", 0.4002, 0, 0.5008], ["Cl", "4i", 0.4003, 0, 0.9994]], "relaxed_in": "r²SCAN+U+rVV10 (U = 1 eV on Cr)", "before_relaxation": {"source": "a calculated one from the Alexandria database", "space_group": "I4/mmm", "cell": {"a": 4.988, "c": 25.609}, "sites": [["In", "2a", 0, 0, 0], ["In", "4e", 0, 0, 0.1816], ["Cr", "4e", 0, 0, 0.4027], ["Cl", "2b", 0, 0, 0.5], ["Cl", "4e", 0, 0, 0.3077], ["Cl", "8g", 0, 0.5, 0.0954]]}}, "values": {"formation_energy_eV_per_atom": -1.127, "energy_above_hull_meV_per_atom": 24, "band_gap_eV": 0.0, "states_at_fermi_level_per_eV_per_atom": 0.07, "unenhanced_sommerfeld_coefficient_mJ_per_K2_per_mol_of_atoms": 0.17, "density_g_per_cm3": 3.85, "volume_Å3_per_atom": 25.03, "magnetic_order": "ferromagnetic", "kind_of_order_is_decided_in_this_method": false, "net_moment_μB_per_formula_unit": 8.0, "dimensions_of_bonding": 3, "is_polar": false, "nearest_neighbours_Å": {"Cr–Cl": 2.39, "In–Cl": 2.98}, "neighbours": {"In1": "6 Cl (4 at 3.04 to 3.11 and 2 at 3.49 Å) [1 more Cl at 3.89 Å]", "In2": "6 Cl at 2.98 to 3.43 Å [1 more Cl at 3.80 Å]", "In3": "12 Cl at 3.38 to 3.57 Å [InCl₁₂ cuboctahedron]", "Cr1": "6 Cl at 2.39 to 2.58 Å [CrCl₆ octahedron, angles 87 to 94°]", "Cr2": "6 Cl at 2.40 to 2.48 Å [CrCl₆ octahedron]", "Cl1, Cl2, Cl3 and Cl4": "2 Cr at 2.40 to 2.58 Å (177 to 180° apart) and 4 In at 3.43 to 3.57 Å", "Cl5 and Cl6": "1 Cr at 2.39 to 2.45 Å and 3 In at 3.06 to 3.24 Å", "Cl7": "2 Cr at 2.48 Å (178° apart) and 3 In (1 at 2.98, 1 at 3.52 and 1 at 3.55 Å)", "Cl8": "2 Cr at 2.48 Å (178° apart) and 3 In (1 at 3.04, 1 at 3.38 and 1 at 3.46 Å)"}, "shortest_distances_of_other_pairs_Å": {"In–In": 3.86, "In–Cr": 3.9}, "lowest_mixture_of_other_formulas": [{"formula": "CrCl2", "space_group": "Cmc2_1", "share_of_atoms": 0.5, "formation_energy_eV_per_atom": -1.348, "structure_is_by_analogy": true}, {"formula": "In7Cl9", "space_group": "Pa-3", "share_of_atoms": 0.444, "formation_energy_eV_per_atom": -1.074, "structure_is_from": "the Materials Project"}, {"formula": "In", "share_of_atoms": 0.056}], "energy_above_that_mixture_meV_per_atom": 24}, "notes_on_the_results": {"notes": ["The crystal's relaxation began in space group I4/mmm with 12 atoms in the primitive cell, and didn't keep that symmetry.", "Through their 6 Cl, In1 and In2 each share faces with 1 In and 2 Cr, edges with 4 In, and corners with 3 In (In–Cl–In 169 to 174°) and 3 Cr. Through its 12 Cl, In3 shares faces with 6 In and 8 Cr, and corners with 10 In. Through its 6 Cl, each Cr shares faces with 6 In, and corners with 3 In and 5 Cr (Cr–Cl–Cr 177 to 180°).", "The CrCl₂ in the mixture lies 2 meV per atom below a measured form, which is in space group Pnnm (COD 2310476).", "The magnetic order is undecided, since an order that lay near or below parallel spins in rougher runs has no final run on this structure.", "Occupations of the d shells' natural orbitals, out of 1 for each spin, with U = 1 eV on Cr: Cr2, majority 0.99 × 3, 0.78, 0.46 and minority 0.15, 0.12, 0.05 × 2, 0.04; Cr1, majority 0.99 × 3, 0.87, 0.45 and minority 0.14, 0.10, 0.04 × 2, 0.03.", "The electrons with a U may settle in several states, and this is the lowest that a search found in this cell. The orbitals with a U have less symmetry than the starting structure, and the atoms were free to follow.", "The crystal comes out as a metal with its U, which suits insulators: a U favours moments, and an order of charges or orbitals that would open a gap can be missed."]}, "run_times": {"relaxation_and_ground_state": ["The learned potential PET-OMat, first guess at the structure, which DFT may not use (12 atoms): 12 s on 4 vCPUs (Intel Xeon).", "r²SCAN+U+rVV10 single point, 13 runs (12 atoms, spin-polarised): from 15 s (64 k-points, light settings) to 56 s (49 k-points) on 4 vCPUs (Intel Xeon), summing to 5.7 min.", "r²SCAN+U+rVV10 single point, 36 runs (spin-polarised): from 9 s (24 atoms, 32 k-points, light settings) to 6.0 min (48 atoms, 128 k-points, light settings) on 16 vCPUs (Intel Xeon), summing to 25 min.", "r²SCAN+U+rVV10 search for the lowest filling of the orbitals, 2 runs (12 atoms, 9 k-points, spin-polarised, light settings): 2.0 to 2.3 min each on 4 vCPUs (Intel Xeon).", "r²SCAN+U+rVV10 search for the lowest filling of the orbitals (48 atoms, 3 k-points, spin-polarised, light settings): 42 s on 16 vCPUs (Intel Xeon).", "r²SCAN+U+rVV10 relaxation, 17 runs (spin-polarised): from 29 s (12 atoms, 128 k-points, 7 steps) to 11 min (48 atoms, 48 k-points, 11 steps) on 16 vCPUs (Intel Xeon), summing to 54 min.", "r²SCAN+U+rVV10 single point (24 atoms, 30 k-points, spin-polarised, light settings): 30 s on 16 vCPUs (Intel Xeon).", "r²SCAN+U+rVV10 single point with band energies, 3 runs (24 atoms, 144 k-points, spin-polarised): from 96 s (bands at 26 k-points) to 3.4 min (bands at 130 k-points) on 16 vCPUs (Intel Xeon), summing to 7.0 min.", "Together these used 24 vCPU-hours."]}}